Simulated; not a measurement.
{"formula": "La7AuBr12", "space_group": "P-1", "property": "orbital make-up of the electronic states", "method": {"name": "r²SCAN+rVV10, with Löwdin's projections of the states", "program": "our DFT code", "known_error": "In our tests on 61 crystals, our DFT code and VASP agreed within 0.05 eV on a centre and 1 point on a share nine times in ten, but another choice of orbitals often changes a share by 10 to 60% of itself, and typically moves a centre by 0.1 eV, or by 0.3 for an early metal's d and 0.7 for a metal's p."}, "notes": ["Our DFT code projects the states on free atoms' orbitals, made orthogonal by Löwdin's method, and our own script averages over energy, so counts and shares are approximate.", "A shell's centre is the mean energy of the middle 80% of its filled states, over all its element's atoms, and its marks are the means around their 10% and 90% points. Its count includes its share of the bonds, so a formally empty shell has one too.", "Energies are from the valence-band top, and states are counted down to −12 eV, or −17 for La 5d and Br 4p. A shell may have gaps between its marks, so its centre is a mean and needn't be a level. Weight in a distant band can pull a mark far out, and the centre too.", "The shares of the highest filled and the lowest empty state are means over any states that are degenerate with them. Those within 0.3 eV can differ, since a flatter band nearby can outweigh that state.", "The rest of the states lies in shells that aren't named, such as most elements' outer s, or in no orbital, as between the atoms. Most metals' empty p shells aren't projected on, so their neighbours' counts and shares take in part of that weight.", "The d shell of La is wide enough to take in part of the neighbours' states, so its weight in the filled states can be too high.", "The f shell of La is empty in the free atom, so its count is mixed in from other states, and its weight in the filled states depends much on the projection.", "r²SCAN puts the empty f levels of La too low, so their share of the lowest empty states can be too high.", "These states are calculated without spin–orbit coupling, which would split Au 5d and Br 4p.", "The remaining notes are on the crystal's structure and ground state.", "r²SCAN+rVV10 can choose the wrong magnetic order, or give one to a crystal that really has none."], "caution": "The crystal's structure or ground state is in some doubt; see the notes after the results.", "values": {"filled_shells": {"La 5d": {"electrons_per_atom": 1.9, "centre_eV": -3.11, "lower_mark_eV": null, "upper_mark_eV": -0.2}, "La 4f": {"electrons_per_atom": 0.2, "centre_eV": -3.07, "lower_mark_eV": -5.2, "upper_mark_eV": -0.2}, "Au 5d": {"electrons_per_atom": 9.3, "centre_eV": -5.2, "lower_mark_eV": -5.5, "upper_mark_eV": -4.8}, "Br 4p": {"electrons_per_atom": 5.3, "centre_eV": -4.91, "lower_mark_eV": -5.7, "upper_mark_eV": -4.2}}, "shares_within_0.3_eV_of_the_valence_band_top_percent": {"La 5d": 72, "La 4f": 7, "Br 4p": 6, "Au 5d": 1, "the rest": 14}, "shares_within_0.3_eV_of_the_conduction_band_bottom_percent": {"La 5d": 76, "La 4f": 11, "Br 4p": 5, "Au 5d": 2, "the rest": 6}, "shares_of_the_highest_filled_state_percent": {"La 5d": 73, "La 4f": 10, "Br 4p": 6, "Au 5d": 2, "the rest": 9}, "shares_of_the_lowest_empty_state_percent": {"La 5d": 76, "La 4f": 9, "Br 4p": 5, "Au 5d": 3, "the rest": 7}}, "structure": {"cell": {"a": 9.567, "b": 9.636, "c": 9.667, "alpha": 108.08, "beta": 109.09, "gamma": 110.2}, "sites": [["La", "1a", 0, 0, 0], ["La", "2i", 0.1515, 0.4461, 0.3751], ["La", "2i", 0.3688, 0.1574, 0.4615], ["La", "2i", 0.4298, 0.3534, 0.1473], ["Au", "1h", 0.5, 0.5, 0.5], ["Br", "2i", 0.0019, 0.912, 0.6657], ["Br", "2i", 0.0913, 0.349, 0.0209], ["Br", "2i", 0.1985, 0.5719, 0.7258], ["Br", "2i", 0.275, 0.802, 0.4253], ["Br", "2i", 0.3459, 0.0075, 0.1199], ["Br", "2i", 0.4368, 0.288, 0.8154]], "relaxed_in": "r²SCAN+rVV10", "starting_structure": "a calculated one from the Alexandria database"}, "ground_state": {"method": "r²SCAN+rVV10", "program": "our DFT code", "energy_above_hull_meV_per_atom": 43, "magnetic_order": "antiferromagnetic"}, "notes_on_the_results": {"notes": ["Part of La 5d lies far down, among the s bands, which pull its lower mark down to −8.0 eV, so that isn't given as a value.", "The remaining notes are on the crystal's structure and ground state.", "The crystal's relaxation began in space group R-3 with 20 atoms in the primitive cell, and didn't keep that symmetry.", "The ground state's band edges weren't searched for again with spin–orbit coupling, so its gap with that may be too wide.", "In r²SCAN+rVV10, a gap as narrow as this crystal's is often half the real one, or less."]}, "run_times": {"this_property": ["Our DFT code, r²SCAN+rVV10 single point with density of states (40 atoms, 48 k-points, 144-point k-mesh for the density of states, spin-polarised): 34 min on 16 vCPUs (Intel Xeon)."]}}